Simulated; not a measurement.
{"formula": "Ti2Ge", "space_group": "P4/nmm", "property": "relaxed structure and formation energy", "method": {"name": "r²SCAN", "program": "dft", "known_error": "On alloys and other crystals with few anions or none in our tests, it missed measured formation enthalpies by 0.05 eV per atom and volumes by 1.5% on average. Its competing phases and elements may have used one too. Put on one zero, their energies agreed within 0.13 meV per atom in nine of ten, but about one magnetic run in fifty ended in another state."}, "notes": ["A learned potential took the relaxation's first steps, and DFT finished it. No distortion of lower symmetry was looked for, except any that an order of spins or orbitals brings, so the crystal may be unstable against one.", "The hull is built from a list of measured and predicted phases of these elements, in the same method. Most of those were relaxed by a learned potential and then loosely by DFT, which in a few left the potential's cell as it was.", "In our tests the cohesive energies of 22 transition metals missed by 0.4 eV per atom on average, and a compound carries its elements' errors in proportion.", "The states at the Fermi level are averaged over about 0.1 eV.", "A label such as Ti1 counts that element's sites, in the structure's order.", "The formation energy is relative to ω-Ti (lower in r²SCAN than its usual form) and diamond Ge.", "r²SCAN can give a metal moments that are too large, or that the real one lacks, and can choose the wrong order."], "caution": "Some of these results are doubtful; see the notes after them.", "structure": {"origin_choice": 2, "cell": {"a": 3.708, "c": 7.133}, "sites": [["Ti", "2a", 0.75, 0.25, 0], ["Ti", "2c", 0.25, 0.25, 0.3576], ["Ge", "2c", 0.25, 0.25, 0.7252]], "relaxed_in": "r²SCAN", "before_relaxation": {"source": "a calculated one from the Alexandria database", "space_group": "P4/nmm", "origin_choice": 2, "cell": {"a": 3.701, "c": 7.182}, "sites": [["Ti", "2a", 0.75, 0.25, 0], ["Ti", "2c", 0.25, 0.25, 0.3572], ["Ge", "2c", 0.25, 0.25, 0.7249]]}}, "values": {"formation_energy_eV_per_atom": -0.646, "energy_above_hull_meV_per_atom": 25, "cohesive_energy_eV_per_atom": 5.06, "band_gap_eV": 0.0, "states_at_fermi_level_per_eV_per_atom": 0.66, "unenhanced_sommerfeld_coefficient_mJ_per_K2_per_mol_of_atoms": 1.55, "density_g_per_cm3": 5.7, "volume_Å3_per_atom": 16.35, "magnetic_order": "antiferromagnetic", "kind_of_order_is_decided_in_this_method": true, "net_moment_μB_per_formula_unit": 0.0, "dimensions_of_bonding": 3, "is_polar": false, "nearest_neighbours_Å": {"Ti–Ge": 2.62, "Ti–Ti": 2.62}, "neighbours": {"Ti1": "8 Ti (4 at 2.62 and 4 at 3.15 Å) and 4 Ge at 2.70 Å [distorted cuboctahedron]", "Ti2": "5 Ge (1 at 2.62 and 4 at 2.69 Å) and 8 Ti (4 at 3.15 and 4 at 3.32 Å)", "Ge": "9 Ti (1 at 2.62, 4 at 2.69 and 4 at 2.70 Å)"}, "shortest_distances_of_other_pairs_Å": {"Ge–Ge": 3.71}, "lowest_mixture_of_other_formulas": [{"formula": "Ti5Ge3", "space_group": "P6_3/mcm", "share_of_atoms": 0.889, "formation_energy_eV_per_atom": -0.75, "structure_is_from": "the Materials Project"}, {"formula": "Ti", "share_of_atoms": 0.111}], "energy_above_that_mixture_meV_per_atom": 21}, "notes_on_the_results": {"notes": ["The crystal lies 25 meV per atom above another structure of this formula, one from Alexandria in space group P-62m. That structure has a formation energy of −0.670 eV per atom and 16.2 Å³ per atom, and is listed with 9 atoms in its primitive cell. On its own mesh of k-points, that structure's gap is zero in r²SCAN.", "In its magnetic order, a distortion strains the crystal by up to 0.5% and shifts atoms by up to 0.01 Å, which is averaged out in the structure that is given."]}, "run_times": {"relaxation_and_ground_state": ["The learned potential PET-MAD, first guess at the structure, which DFT may not use (6 atoms): 8 s on 4 vCPUs (Intel Xeon).", "r²SCAN single point, 15 runs: from 6 s (6 atoms, 384 k-points, light settings) to 36 s (12 atoms, 200 k-points, spin-polarised, light settings) on 4 vCPUs (AMD EPYC), summing to 4.1 min.", "r²SCAN single point, 14 runs (spin-polarised): from 11 s (12 atoms, 192 k-points, light settings) to 68 s (24 atoms, 288 k-points) on 16 vCPUs (AMD EPYC), summing to 6.7 min.", "r²SCAN relaxation, 6 runs (spin-polarised, 5 steps): from 15 s (6 atoms, 384 k-points) to 58 s (24 atoms, 108 k-points) on 16 vCPUs (AMD EPYC), summing to 3.0 min.", "r²SCAN relaxation (12 atoms, 200 k-points, spin-polarised, 5 steps): 69 s on 16 vCPUs (AMD EPYC).", "r²SCAN single point (12 atoms, 480 k-points, spin-polarised): 30 s on 16 vCPUs (AMD EPYC).", "r²SCAN single point with band energies (24 atoms, 288 k-points, bands at 138 k-points, spin-polarised): 2.3 min on 16 vCPUs (AMD EPYC).", "Together these used 3.9 vCPU-hours."]}}